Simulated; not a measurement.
{"formula": "BaV2F8", "space_group": "C2/m", "property": "orbital make-up of the electronic states", "method": {"name": "r²SCAN+U (U = 1 eV on V), with Löwdin's projections of the states", "program": "our DFT code", "known_error": "In our tests on eleven compounds of Cr to Ni, VASP's U, which acts on other orbitals than our DFT code's, gave the d states 1 to 9 points more of the valence edge, in one made the lowest empty state another band's, and moved the d states' centre up by up to 0.4 eV and the anion's p down by up to 0.6 in the five where those were compared, while another choice of orbitals often changes a share by 10 to 60% of itself."}, "notes": ["Our DFT code projects the states on free atoms' orbitals, made orthogonal by Löwdin's method, and our own script averages over energy, so counts and shares are approximate.", "A shell's centre is the mean energy of the middle 80% of its filled states, over all its element's atoms, and its marks are the means around their 10% and 90% points. Its count includes its share of the bonds, so a formally empty shell has one too.", "What a shell has below the lowest energy that is counted, as in the 2s bands of N, O and F, is left out, so its count can be short.", "Energies are from the valence-band top, and states are counted down to −12 eV, or −17 for Ba 5p. A shell may have gaps between its marks, so its centre is a mean and needn't be a level. Weight in a distant band can pull a mark far out, and the centre too.", "The U lowers the filled states of the shell that it acts on and raises the empty ones, so these figures depend on its size.", "The shares of the highest filled and the lowest empty state are means over any states that are degenerate with them. Those within 0.3 eV can differ, since a flatter band nearby can outweigh that state.", "The rest of the states lies in shells that aren't named, such as most elements' outer s, or in no orbital, as between the atoms. Most metals' empty p shells aren't projected on, so their neighbours' counts and shares take in part of that weight.", "The empty d shell of Ba is projected on for the shares, and not for the counts.", "The d shell of Ba is wide enough to take in part of the neighbours' states, so its weight in the filled states can be too high.", "These states are calculated without spin–orbit coupling, which would split Ba 5p.", "The remaining notes are on the crystal's structure and ground state.", "In our tests on five chlorides and bromides, the gap in r²SCAN with a U was up to 1.5 eV too narrow. We have tested no fluoride, whose gap may be several eV too narrow.", "r²SCAN+U can choose the wrong magnetic order, or give one to a crystal that really has none.", "With a U, an order of the d orbitals can distort a crystal far more than it really does."], "caution": "The crystal's structure or ground state is in some doubt; see the notes after the results.", "structure": {"cell": {"a": 9.157, "b": 8.989, "c": 3.964, "beta": 114.57}, "sites": [["Ba", "2a", 0, 0, 0], ["V", "4h", 0, 0.3275, 0.5], ["F", "4g", 0, 0.3195, 0], ["F", "4i", 0.3494, 0, 0.3429], ["F", "8j", 0.1496, 0.1698, 0.6453]], "relaxed_in": "r²SCAN+U (U = 1 eV on V)", "starting_structure": "a calculated one from the Alexandria database"}, "values": {"filled_shells": {"Ba 5p": {"electrons_per_atom": 6.0, "centre_eV": -11.34, "lower_mark_eV": -11.5, "upper_mark_eV": -10.2}, "V 3d": {"electrons_per_atom": 2.9, "centre_eV": -2.32, "lower_mark_eV": -6.0, "upper_mark_eV": 0.0}, "F 2p": {"electrons_per_atom": 5.7, "centre_eV": -4.54, "lower_mark_eV": -6.1, "upper_mark_eV": -3.2}}, "shares_within_0.3_eV_of_the_valence_band_top_percent": {"V 3d": 80, "F 2p": 18, "the rest": 1}, "shares_within_0.3_eV_of_the_conduction_band_bottom_percent": {"V 3d": 89, "F 2p": 9, "Ba 5d": 1, "the rest": 1}, "shares_of_the_highest_filled_state_percent": {"V 3d": 75, "F 2p": 23, "the rest": 2}, "shares_of_the_lowest_empty_state_percent": {"V 3d": 92, "F 2p": 7, "Ba 5d": 1, "the rest": 1}}, "ground_state": {"method": "r²SCAN+U", "program": "our DFT code", "energy_above_hull_meV_per_atom": 64, "magnetic_order": "antiferromagnetic"}, "notes_on_the_results": {"notes": ["The highest energy at which Ba 5p holds most of the states is −11.12 eV, and the next band begins 4.30 eV above that.", "The remaining notes are on the crystal's structure and ground state.", "The crystal's relaxation began in space group Immm with 11 atoms in the primitive cell, and didn't keep that symmetry.", "The electrons with a U may settle in several states, and this is the lowest that a search found in this cell."]}, "run_times": {"this_property": ["Our DFT code, r²SCAN+U single point with density of states, 2 runs (22 atoms, 4×4×4 k-mesh, 648-point k-mesh for the density of states, spin-polarised): 81 to 95 s each on 16 vCPUs (AMD EPYC).", "Of these, the runs added for the analysis of the shells (methods run: r²SCAN+U) used 22 vCPU-minutes.", "Of these, the runs added for the analysis of the band edges (methods run: r²SCAN+U) used 25 vCPU-minutes.", "A calculation may also rest on runs that weren't added for it."]}}